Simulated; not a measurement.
{"formula": "Ba3NiTa2O9", "space_group": "P-3m1", "property": "the electronic and static permittivities, Born charges and optical vibrations at Γ", "method": {"name": "the dielectric response, starting from the crystal as relaxed in r²SCAN", "program": "our DFT code", "run_in": "r²SCAN, with HSE06's ε∞", "by_quantity": ["birefringence: HSE06, on the structure from r²SCAN, of the electrons alone, at long wavelengths; in size", "electronic permittivity: HSE06, on the structure from r²SCAN", "refractive index: HSE06, on the structure from r²SCAN, of the electrons alone, at long wavelengths"], "in_general": "Perturbation theory gives the electronic permittivity and, except in most magnets, the Born charges. Where it can't take the ground state's functional, another stands in. Harmonic vibrations give the ions' part. Against measurements, r²SCAN's electronic permittivity was typically 5% off (HSE06's 2%), at worst 31% high or 66% low, and the top frequency 3%. Across 120 crystals, r²SCAN's static permittivity was typically 4% off below 20, and 21% above. Our DFT code gives the electrons' response and force constants. A repeat uses VASP. Our own scripts take slopes where runs give only forces or Berry phases, impose symmetry and sum rules, find the modes, and apply Gonze and Lee's formulas."}, "caution": "Some of these results are doubtful; see the notes after them.", "values": {"electronic_permittivity": "4.35 (in HSE06, on the structure from r²SCAN)", "static_permittivity": 25.4, "refractive_index": "2.085 (in HSE06, on the structure from r²SCAN)", "birefringence": "0.014 (in HSE06, on the structure from r²SCAN)", "lowest_optical_vibration_at_Γ_in_cm⁻¹": "99 (in r²SCAN)", "highest_vibration_at_Γ_without_the_longitudinal_shift_in_cm⁻¹": "810 (in r²SCAN)", "highest_vibration_at_Γ_with_the_longitudinal_shift_in_cm⁻¹": 810}, "structure": {"cell": {"a": 5.757, "c": 7.083}, "sites": [["Ba", "1a", 0, 0, 0], ["Ba", "2d", "1/3", "2/3", 0.3388], ["Ni", "1b", 0, 0, 0.5], ["Ta", "2d", "1/3", "2/3", 0.823], ["O", "3e", 0.5, 0, 0], ["O", "6i", 0.1712, 0.8288, 0.6746]], "relaxed_in": "r²SCAN", "starting_structure": "a measured one from the Crystallography Open Database"}, "notes_on_the_results": {"notes": ["Our DFT code calculated the vibrations at Γ and the Born charges in r²SCAN, from the forces and the Berry phases with atoms moved, for the relaxed crystal, in its magnetic order and averaged over that order's domains. Perturbation theory here doesn't take that functional with spin, so the electronic permittivity is HSE06's, on the same structure. The field's k-mesh was a little too coarse. So the response is corrected by half of the change that PBEsol+U shows from that mesh to a converged one, since HSE06's electronic permittivity changed by about that share in our tests. Uncorrected, its mean is 4.30. In our tests HSE06's electronic permittivity was 5% below the measured one in MnO, and 7 to 25% below PBEsol+U's in four oxides.", "Electronic permittivity ε∞, with the ions held: 4.37 in the plane of a and b and 4.31 along c, with a mean of 4.35. Well below the gap and above the vibrations, the mean gives a refractive index of 2.085, and the birefringence is 0.014, with the lower index for a field along c.", "Born charges in e, as means over directions: Ba1 +2.78 (principal values +2.42, +2.96 and +2.96), Ba2 +2.80, Ni +2.45, Ta +6.76, O1 −2.99 (principal values −5.20, −1.92 and −1.87), O2 −2.56 (principal values −3.93, −1.88 and −1.87).", "Static permittivity, with the ions free and the cell held: 27.1 in the plane of a and b and 22.1 along c, with a mean of 25.4. Of the 21.1 that the ions add to the mean, 6.19 comes from the vibration at 237 cm⁻¹ (kinetic energy 61% O and 37% Ni), 4.57 from that at 222 cm⁻¹ (47% O, 27% Ta and 25% Ni) and 2.89 from that at 283 cm⁻¹ (68% O and 28% Ta). The lowest vibration that adds 0.1 or more is at 99 cm⁻¹ (90% Ba), and adds 0.13. The polar vibrations' mean frequency, weighted by what each adds and taken over inverse squares, is 202 cm⁻¹.", "Optical vibrations at Γ, without the longitudinal shift, run from 99 to 810 cm⁻¹, and number 42. The lowest one's kinetic energy is 90% Ba, and the highest one's 100% O. With the field that a long polar wave brings, the highest frequency in any direction is 810 cm⁻¹.", "For comparison, the crystal was relaxed again and calculated wholly in PBEsol, with a U of 6.2 eV on Ni. Its volume there is 1.2% smaller. That gives a mean electronic permittivity of 4.96 and a static one of 27.7, with the lowest vibration at 95 cm⁻¹."], "on_the_method": {"caveats": ["Our DFT code calculated the vibrations at Γ and the Born charges in r²SCAN, from the forces and the Berry phases with atoms moved, for the relaxed crystal, in its magnetic order and averaged over that order's domains. Perturbation theory here doesn't take that functional with spin, so the electronic permittivity is HSE06's, on the same structure. The field's k-mesh was a little too coarse. So the response is corrected by half of the change that PBEsol+U shows from that mesh to a converged one, since HSE06's electronic permittivity changed by about that share in our tests. Uncorrected, its mean is 4.30. In our tests HSE06's electronic permittivity was 5% below the measured one in MnO, and 7 to 25% below PBEsol+U's in four oxides."]}}, "run_times": {"this_calculation": ["Our DFT code, r²SCAN finite-difference Γ-point phonons with their ground state (30 atoms, 24 k-points, spin-polarised): 22 min on 16 vCPUs (AMD EPYC).", "Our DFT code, r²SCAN single point with Berry-phase polarisation, 28 runs (30 atoms, 48 k-points, spin-polarised): 66 s to 6.0 min each on 16 vCPUs, summing to 61 min.", "Our DFT code, HSE06 single point (30 atoms, 8 k-points, spin-polarised): 59 s on 16 vCPUs (Intel Xeon).", "Our DFT code, HSE06 DFPT permittivity and Born charges with their ground state (30 atoms, 8 k-points, spin-polarised): 17 min on 32 vCPUs (AMD EPYC).", "Our DFT code, PBEsol+U single point (30 atoms, 24 k-points, spin-polarised): 29 s on 4 vCPUs (Intel Xeon).", "Our DFT code, PBEsol+U single point, 2 runs (30 atoms, 96 k-points, spin-polarised): 16 to 17 s each on 16 vCPUs (AMD EPYC).", "Our DFT code, PBEsol+U single point with band energies, 6 runs (30 atoms, 96 k-points, spin-polarised): from 17 s (bands at 31 k-points) to 41 s (bands at 72 k-points) on 16 vCPUs, summing to 2.8 min.", "Our DFT code, PBEsol+U DFPT permittivity and Born charges with their ground state (30 atoms, 8 k-points, spin-polarised): 79 s on 16 vCPUs (AMD EPYC).", "Our DFT code, PBEsol+U DFPT permittivity and Born charges with their ground state (30 atoms, 24 k-points, 160-point k-mesh for the field's response in a reduced basis, spin-polarised): 8.8 min on 32 vCPUs (Intel Xeon).", "Our DFT code, PBEsol+U relaxation (30 atoms, 24 k-points, spin-polarised, 6 steps): 15 s on 16 vCPUs (AMD EPYC).", "Our DFT code, PBEsol+U DFPT Γ-point phonons, permittivity and Born charges with their ground state (30 atoms, 24 k-points, 160-point k-mesh for the field's response in a reduced basis, spin-polarised): 16 min on 32 vCPUs (AMD EPYC).", "Together these used 46 vCPU-hours."]}}